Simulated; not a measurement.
{"material": "amorphous As₂₉Ge₁₈Se₃₅S₁₈", "family": "selector and phase-change alloys", "design": {"base": "Se", "second": "As", "second_percent": 29, "third": "Ge", "third_percent": 18, "fourth": "S", "fourth_percent": 18}, "nominal_atomic_percent": {"As": 29.0, "Ge": 18.0, "S": 18.0, "Se": 35.0}, "method": "One cell of this glass, which learned potentials quenched from the melt and DFT then relaxed. One cell's values scatter about the glass's. The melts were cooled under a load, which was chosen to bring six trial glasses near their measured densities. So fast a quench leaves more disorder than a real glass has, and the composition may really crystallise or unmix. VASP then calculated the cells in r²SCAN+rVV10 at one k-point, without spin. A cell counts as relaxed if no force is over 0.15 eV/Å. A learned potential proposes how the ions follow a strain or a field, and directions in which it slides are pinned. That can leave one cell's modulus a fifth too high. The moduli are Voigt's averages, an upper bound. Neighbours are counted within 0.4 Å of the sum of their covalent radii but not across four-membered rings, and their means are over the atoms. The mean bond length averages each kind of bond's median. The formation energy is from the elements' crystals and molecules, whose runs had their own cutoff and k-meshes, with no correction. The electrons' responses are plain r²SCAN's. The spectrum is of independent electrons on a finer mesh, with the empty bands raised by HSE06's shift. Tauc's line is fitted where α is 100,000 to 400,000 per cm. The index is at 1550 nm, from that spectrum alone. The index leaves out the defects' absorption, below the Tauc gap or under 0.25 eV in r²SCAN. A nearly gapless cell's index can be a fifth from the others'.", "check_against_measurements": {"summary": "Against measurements on chalcogenide films and glasses, this method's mean error, and its root-mean-square error in a change, were: density 3% low and 4% (32 cases, and 1 with no value); Young's modulus 14% low and 20% (32 cases); index 7% high and 11% (18 cases); dielectric constant κ 4% high and 24% (8 cases, and 2 with no value); Tauc gap 22% low and 29% (27 cases). Over amorphous materials of all sorts, they were 1% high and 2% for 50 bond lengths, and 1% high and 13% for 53 coordination numbers. Between like materials the Tauc gap did no better than predicting no change. There were too few cases to judge dielectric constant κ. No formation energy or thermal conductivity was compared.", "properties": {"density": {"bar": "met", "least_change_taken_as_resolved": "10%"}, "Young's modulus": {"bar": "missed, with an error in a change of 20%, against a bar of 13% and 44% for predicting no change", "least_change_taken_as_resolved": "22%"}, "refractive index": {"bar": "missed, with an error in a change of 11%, against a bar of 3.5% and 22% for predicting no change", "least_change_taken_as_resolved": "13%"}, "mean bond length": {"bar": "missed, with an error in a change of 2.7% among films, against a bar of 2% and 22% for predicting no change", "least_change_taken_as_resolved": "4%"}, "mean coordination number": {"bar": "missed, with an error in a change of 13% (15% among films), against a bar of 10% and 69% for predicting no change", "least_change_taken_as_resolved": "17%"}}, "failed": {"Tauc gap, between like materials": "an error in a change of 29%, against a bar of 9% and 24% for predicting no change"}}, "atoms_in_the_cell": {"As": 28, "Ge": 18, "S": 18, "Se": 34}, "density_g_per_cm3": 3.957, "youngs_modulus_gpa": 19.094, "mean_coordination": 2.653, "mean_bond_length_angstrom": 2.375, "formation_energy_ev_per_atom": -0.135, "static_dielectric_constant": 8.654, "refractive_index": 2.619, "tauc_gap_ev": 1.691, "bulk_modulus_gpa": 14.438, "shear_modulus_gpa": 7.461, "electronic_dielectric_constant": 6.587, "hse06_gap_between_levels_at_gamma_ev": 1.507, "failures": [], "structure_from_the_learned_potential": {"cubic_cell_side_angstrom": 14.041, "positions_angstrom": {"As": [[0.931, 12.618, 4.812], [4.46, 6.378, 8.446], [9.437, 4.778, 5.867], [5.728, 13.148, 13.246], [11.651, 1.774, 9.2], [13.831, 2.034, 3.668], [11.934, 4.923, 3.672], [6.699, 13.685, 1.438], [0.954, 2.632, 9.977], [1.2, 0.104, 2.864], [7.67, 11.176, 4.525], [9.57, 4.212, 3.428], [3.207, 6.739, 10.612], [7.273, 11.783, 8.155], [6.157, 2.92, 4.963], [5.651, 5.34, 4.711], [9.146, 1.023, 6.722], [3.446, 6.936, 2.301], [3.098, 9.183, 10.901], [12.244, 9.421, 13.438], [10.991, 3.081, 11.21], [5.459, 6.724, 0.849], [13.583, 0.566, 10.158], [1.621, 4.499, 0.736], [1.773, 6.97, 0.452], [13.719, 13.33, 0.237], [7.761, 6.543, 5.373], [8.554, 6.456, 3.003]], "Ge": [[4.684, 10.93, 13.795], [4.99, 4.799, 13.386], [13.1, 7.483, 5.442], [7.809, 4.062, 12.352], [7.3, 11.387, 2.044], [11.64, 12.344, 8.799], [10.519, 6.503, 11.826], [9.805, 9.553, 9.779], [1.047, 5.551, 7.874], [3.674, 0.557, 5.366], [11.092, 0.48, 3.642], [4.078, 11.072, 5.438], [13.889, 7.252, 1.952], [10.55, 9.867, 6.216], [1.131, 11.619, 13.149], [10.299, 12.634, 0.84], [2.51, 0.518, 12.134], [4.221, 9.926, 8.834]], "S": [[13.631, 13.196, 8.358], [13.047, 5.967, 7.056], [1.903, 13.87, 6.422], [12.402, 5.566, 1.573], [12.063, 1.933, 2.198], [5.668, 8.259, 8.333], [5.578, 10.06, 1.625], [11.184, 6.944, 4.453], [3.173, 1.085, 3.259], [9.111, 8.191, 11.423], [0.171, 9.769, 12.384], [2.829, 10.298, 7.121], [5.235, 13.001, 5.476], [2.952, 3.972, 13.027], [0.734, 7.142, 4.038], [2.514, 11.236, 3.878], [2.615, 10.928, 0.616], [11.429, 12.481, 2.803]], "Se": [[7.243, 0.181, 7.915], [4.333, 2.559, 6.455], [9.395, 8.442, 7.726], [11.051, 5.145, 9.959], [3.2, 1.771, 10.26], [12.918, 9.742, 6.039], [5.878, 9.581, 4.981], [0.525, 1.323, 13.266], [6.535, 5.144, 2.403], [0.911, 6.403, 10.065], [9.453, 5.269, 13.565], [5.11, 9.178, 12.203], [5.174, 12.066, 9.29], [2.776, 6.62, 6.695], [10.405, 12.174, 6.746], [7.825, 3.2, 6.771], [11.737, 12.87, 13.0], [12.636, 7.165, 12.626], [2.151, 12.441, 11.179], [8.362, 11.357, 10.287], [8.847, 0.486, 0.78], [10.301, 13.935, 9.92], [6.446, 2.948, 13.912], [6.112, 5.4, 11.364], [12.845, 9.374, 1.753], [8.685, 2.487, 10.853], [9.034, 10.664, 0.56], [9.445, 9.61, 4.132], [3.895, 0.424, 14.011], [12.55, 0.958, 5.435], [1.078, 3.155, 7.663], [8.8, 0.634, 4.326], [12.044, 10.277, 9.876], [3.031, 4.584, 2.721]]}}, "structure_relaxed_by_dft": {"cubic_cell_side_angstrom": 14.091, "positions_angstrom": {"As": [[0.962, 12.6, 4.741], [4.346, 6.353, 8.495], [9.456, 4.754, 5.915], [5.767, 13.196, 13.27], [11.694, 1.842, 9.207], [13.881, 1.978, 3.677], [11.912, 4.955, 3.728], [6.742, 13.727, 1.432], [0.929, 2.695, 10.115], [1.212, 0.07, 2.808], [7.716, 11.244, 4.505], [9.548, 4.257, 3.44], [3.168, 6.854, 10.739], [7.423, 11.848, 8.157], [6.016, 3.318, 4.944], [5.623, 5.565, 5.601], [9.196, 1.061, 6.736], [3.62, 6.809, 2.407], [3.082, 9.304, 10.889], [12.346, 9.389, 13.548], [10.94, 3.119, 11.201], [5.499, 6.616, 0.758], [13.569, 0.645, 10.262], [1.668, 4.427, 0.921], [1.858, 6.879, 0.607], [13.798, 13.264, 0.253], [7.785, 6.564, 5.423], [8.474, 6.441, 2.966]], "Ge": [[4.725, 10.981, 13.826], [4.918, 4.719, 13.353], [13.106, 7.51, 5.494], [7.734, 4.138, 12.211], [7.34, 11.405, 2.016], [11.698, 12.463, 8.807], [10.601, 6.518, 11.845], [9.953, 9.626, 9.788], [0.908, 5.66, 8.043], [3.685, 0.579, 5.324], [11.091, 0.455, 3.66], [4.153, 11.144, 5.438], [13.979, 7.22, 2.05], [10.622, 9.96, 6.216], [1.173, 11.609, 13.169], [10.34, 12.631, 0.832], [2.521, 0.528, 12.203], [4.287, 9.92, 8.822]], "S": [[13.692, 13.376, 8.418], [12.972, 6.101, 7.206], [1.892, 13.881, 6.339], [12.424, 5.6, 1.63], [12.059, 1.942, 2.258], [5.648, 8.172, 8.343], [5.626, 10.06, 1.591], [11.203, 7.002, 4.478], [3.189, 1.046, 3.191], [9.255, 8.263, 11.433], [0.229, 9.707, 12.466], [2.896, 10.356, 7.113], [5.279, 13.085, 5.413], [2.846, 3.92, 13.119], [0.716, 7.04, 4.146], [2.583, 11.228, 3.861], [2.666, 10.967, 0.609], [11.45, 12.507, 2.791]], "Se": [[7.29, 0.179, 7.925], [4.295, 2.562, 6.445], [9.476, 8.537, 7.743], [11.253, 5.191, 9.992], [3.176, 1.795, 10.306], [12.98, 9.81, 5.967], [5.954, 9.635, 5.061], [0.531, 1.249, 13.387], [6.754, 5.067, 2.087], [0.862, 6.417, 10.28], [9.406, 5.287, 13.49], [5.104, 9.277, 12.181], [5.271, 12.069, 9.224], [2.586, 6.765, 6.854], [10.467, 12.271, 6.749], [7.837, 3.167, 6.781], [11.817, 12.782, 13.054], [12.688, 7.113, 12.796], [2.172, 12.499, 11.219], [8.498, 11.429, 10.316], [8.898, 0.443, 0.735], [10.346, 14.032, 9.968], [6.356, 2.81, 13.596], [5.996, 5.514, 11.337], [12.975, 9.375, 1.812], [8.647, 2.695, 10.592], [9.068, 10.666, 0.534], [9.506, 9.694, 4.132], [3.921, 0.396, 14.075], [12.607, 0.851, 5.429], [0.918, 3.249, 7.815], [8.813, 0.654, 4.325], [12.184, 10.41, 9.883], [3.228, 4.459, 2.789]]}}, "run_times": ["melt and quench on a learned NEP in LAMMPS, and an anneal on PET-MAD-S 1.6, 6 runs (98 to 102 atoms): 816 to 965 s each on 4 vCPUs (Intel Xeon).", "r²SCAN+rVV10 relaxation in VASP, 6 runs (98 to 102 atoms): 349 to 1,709 s each on 16 vCPUs (AMD EPYC, Intel Xeon).", "r²SCAN response to a field in VASP, 4 runs (98 to 102 atoms): 1,931 to 3,740 s each on 16 vCPUs (AMD EPYC).", "r²SCAN+rVV10 force constants in VASP, 4 runs (98 to 102 atoms): 530 to 995 s each on 16 vCPUs (AMD EPYC).", "r²SCAN+rVV10 elastic constants in VASP, 6 runs (98 to 102 atoms): 930 to 1,314 s each on 16 vCPUs (AMD EPYC, Intel Xeon).", "HSE06 levels in VASP, 4 runs (98 to 102 atoms): 181 to 246 s each on 16 vCPUs (AMD EPYC).", "r²SCAN optical spectrum in VASP, 4 runs (98 to 102 atoms): 525 to 876 s each on 16 vCPUs (AMD EPYC, Intel Xeon)."]}